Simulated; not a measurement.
{"formula": "YbSb2S4", "space_group": "Pnma", "property": "magnetic moments under pressure", "method": {"name": "r²SCAN, from cells of slightly less and more volume with the shape and atoms relaxed, at 0 K", "program": "dft", "known_error": "In our tests of r²SCAN on three strongly magnetic metals, the net moment's fall with pressure was within 12% of the measured one in two of them, but three times too small in YFe₂, and in 29 crystals whose d ln m/d ln V was 1 or more, another meta-GGA found no magnetic order in half, and typically differed by a factor of two in the rest."}, "notes": ["The values leave out spin–orbit coupling.", "The remaining notes are on the crystal's structure and ground state.", "r²SCAN binds trivalent Yb too weakly, by about 0.6 eV for each Yb atom beyond its usual error, and divalent YbCl₂ by 0.4, in our tests against measurement. It also puts Yb's filled 4f levels too high, which narrows the gap of a compound of divalent Yb or closes it."], "caution": "Some of these results are doubtful; see the notes after them.", "values": {"log_moment_slope_with_log_volume": null, "hydrostatic_bulk_modulus_GPa": null}, "structure": {"cell": {"a": 12.37, "b": 3.718, "c": 14.744}, "sites": [["Yb", "4c", 0.224, 0.25, 0.1492], ["Sb", "4c", 0.3588, 0.25, 0.4447], ["Sb", "4c", 0.4498, 0.25, 0.8748], ["S", "4c", 0.1838, 0.25, 0.5267], ["S", "4c", 0.2785, 0.25, 0.7909], ["S", "4c", 0.4366, 0.25, 0.5959], ["S", "4c", 0.4564, 0.25, 0.2116]], "relaxed_in": "r²SCAN", "starting_structure": "a calculated one from the Materials Project"}, "ground_state": {"method": "r²SCAN", "program": "dft", "energy_above_hull_meV_per_atom": 64, "magnetic_order": "antiferromagnetic", "kind_of_order_is_decided_in_this_method": false}, "notes_on_the_results": {"notes": ["With 2% less and more volume (steps of 0.02 in ln V), and the shape and atoms relaxed, in the same magnetic order, the pressure changes by +0.56 and −0.46 GPa, which is a bulk modulus of 25.3 GPa. Each 1% of volume changes a by 0.44%, b by −0.02% and c by 0.58%. Since layers, chains and molecules are too easily squeezed without dispersion forces, that modulus can't be trusted, and nor can a slope per GPa, so neither counts as a result.", "The integral of the spin density's size, which is 0.09 μB per atom, changes by −0.47% when squeezed and by +1.38% when stretched. Those make no single slope, as where the spin state changes. The squeezed side alone gives a d ln m/d ln V of 0.24 and the stretched side 0.69, and neither counts as a result.", "The remaining notes are on the crystal's structure and ground state.", "The crystal's relaxation moved far from the starting structure.", "The magnetic order is undecided, since the lowest states are too close to rank with confidence. Only some starts reach its moments, and DFT often gives such a metal moments that the real one lacks, so this one's may not be real.", "With an open 4f shell on Yb, the crystal may really have a gap: in our tests r²SCAN left none in NaYbS₂, to which HSE06 gave 2.2 eV."]}, "run_times": {"this_property": ["r²SCAN relaxation in a fixed cell, 8 runs (28 atoms, 162 k-points, spin-polarised): from 8.9 min to 28 min (both of those: 5 steps) on 16 vCPUs, summing to 2.4 h."]}}